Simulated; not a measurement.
{"material": "amorphous La₅₈Si₃₆Y₆ oxide", "family": "silicate, aluminate and oxynitride glasses", "design": {"Al": 0, "Mg": 0, "Sr": 0, "La": 58, "Y": 6, "Sc": 0, "Ta": 0, "Ti": 0, "nitrogen": 0}, "nominal_atomic_percent": {"La": 21.64, "Si": 13.43, "Y": 2.24, "O": 62.69}, "method": "A learned potential (a NEP fitted to r²SCAN) cooled 16 melts of about 402 atoms from 3572 K at 7 K/ps in LAMMPS. Anions were kept from pairing in the melts, and any percentage of N in the name is of the anions. The densities and neighbours are the potential's, at 300 K, over the 16 that stayed amorphous. The mean coordination counts the anions around a cation, which lie within 3.2 Å of La, 2.1 Å of Si and 3 Å of Y. The neighbours are counted in the same way. The rest are means over small cells, which the potential quenched faster. r²SCAN in the DFT code relaxed the atoms without spin, in a cell whose volume the potential had set, and HSE06 was run on the result. A gap lies between a cell's highest filled and lowest empty levels at Γ, so tail and defect states count. The formation energy is from the elements' crystals and O₂ and N₂ molecules, with no correction. The quench is many orders of magnitude faster than any real melt's, and the glass has no hydrogen or pores, so a deposited film may be denser or lighter. This composition may crystallise or unmix when it is really melted.", "check_against_measurements": {"summary": "This method's density was compared with 56 measurements on bulk silicate, aluminate and oxynitride glasses, of which 23 were new after the potential's last refit. It was 4% low on average and 11% low at worst, in the only glass with Ta, and a change between two glasses was off by 3.7% (root mean square). Only one glass had Ti, and every one with nitrogen also had Mg, Sr, Sc, Y or La. The number density is the same quantity over the known mean mass, so it has the same errors. No deposited film was compared, and nor was any gap, formation energy or coordination number.", "properties": {"density": {"bar": "met", "least_change_taken_as_resolved": "8%"}, "number density": {"bar": "met", "least_change_taken_as_resolved": "8%"}}}, "density_g_per_cm3": {"mean": 5.047, "standard_error": 0.01}, "atoms_per_nm3": {"mean": 66.283, "standard_error": 0.132}, "mean_coordination": {"mean": 6.056, "standard_error": 0.015}, "formation_energy_ev_per_atom": {"mean": -3.468, "standard_error": 0.007}, "r2scan_gap_ev": {"mean": 4.343, "standard_error": 0.064}, "hse06_gap_ev": {"mean": 5.441, "standard_error": 0.071}, "each_glass_density_g_per_cm3": [5.029, 5.141, 5.088, 5.069, 5.063, 5.038, 5.084, 5.045, 5.028, 5.006, 5.042, 5.001, 5.071, 5.065, 4.987, 4.994], "neighbours": {"La": {"O": {"number": 7.296, "distance_angstrom": 2.57}}, "Si": {"O": {"number": 4.0, "distance_angstrom": 1.639}}, "Y": {"O": {"number": 6.41, "distance_angstrom": 2.338}}}, "small_cells": {"asked": 6, "relaxed": 6, "with_hse06": 6, "whose_relaxation_ended_early": 0, "with_crystalline_order": 0}, "run_times": ["a learned potential's quench at 7 K/ps in LAMMPS, 4 melts to a run, 4 runs (402 atoms): 3,413 to 3,513 s each on 4 vCPUs (AMD EPYC).", "a learned potential's quench of 6 small cells in LAMMPS (83 atoms): 247 s on 4 vCPUs (AMD EPYC).", "r²SCAN relaxation, 6 runs (78 to 83 atoms): 33 to 85 s each on 16 vCPUs (AMD EPYC, Intel Xeon).", "r²SCAN single point, 6 runs (78 to 83 atoms): 7 to 16 s each on 16 vCPUs (AMD EPYC, Intel Xeon).", "HSE06 single point, 6 runs (78 to 83 atoms): 19 to 49 s each on 16 vCPUs (AMD EPYC, Intel Xeon)."]}